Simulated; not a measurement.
{"material": "amorphous La₄₄Ta₂₅Si₂₁Hf₁₀ oxide", "family": "amorphous high-κ oxides", "design": {"base": "La", "second": "Si", "second_percent": 21, "third": "Ta", "third_percent": 25, "fourth": "Hf", "fourth_percent": 10, "nitrogen": 0}, "nominal_atomic_percent": {"Hf": 3.44, "La": 15.15, "O": 65.58, "Si": 7.23, "Ta": 8.61}, "method": "One cell of this glass, which learned potentials quenched from the melt and DFT then relaxed. One cell's values scatter about the glass's. Springs kept the hot anions from pairing. So fast a quench leaves more disorder than a real glass has, and the composition may really crystallise or unmix. VASP then calculated the cells in r²SCAN+rVV10 at one k-point, without spin. A cell counts as relaxed if no force is over 0.15 eV/Å. A learned potential proposes how the ions follow a strain or a field, and directions in which it slides are pinned. That can leave one cell's modulus a fifth too high. The moduli are Voigt's averages, an upper bound. Neighbours are counted within 1.32 times the cation's usual distance to its three nearest anions, and their means are over the cations. The mean bond length averages each kind of bond's median. The formation energy is from the elements' crystals and molecules, whose runs had their own cutoff and k-meshes, with no correction. The electrons' responses are plain r²SCAN's. The spectrum is of independent electrons on a finer mesh, with the empty bands raised by HSE06's shift. Tauc's line is fitted where α is 30,000 to 200,000 per cm, and no gap is given where it ends well below the cells' lowest transitions. The index is at 633 nm, from ε∞ in a finite field, with that spectrum's dispersion.", "check_against_measurements": {"summary": "Against measurements on dense films and bulk glasses of oxides and oxynitrides, this method's mean error, and its root-mean-square error in a change, were: density 1% low and 5% (45 cases); Young's modulus 18% low and 21% (29 cases); index 1% high and 3% (34 cases); dielectric constant κ 3% low and 37% (76 cases); Tauc gap 13% low and 23% (31 cases, and 1 with no value). Over amorphous materials of all sorts, they were 1% high and 2% for 50 bond lengths, and 1% high and 13% for 53 coordination numbers. No formation energy or thermal conductivity was compared.", "properties": {"density": {"bar": "met", "least_change_taken_as_resolved": "12%"}, "Young's modulus": {"bar": "missed, with an error in a change of 21% (23% among films), against a bar of 11% and 64% for predicting no change", "least_change_taken_as_resolved": "26%"}, "refractive index": {"bar": "missed, with an error in a change of 4.1% among films, against a bar of 3.5% and 19% for predicting no change", "least_change_taken_as_resolved": "7%"}, "dielectric constant κ": {"bar": "missed, with an error in a change of 37% (45% among films), against a bar of 15% and 90% for predicting no change", "least_change_taken_as_resolved": "57%"}, "Tauc gap": {"bar": "missed, with an error in a change of 23%, against a bar of 9% and 39% for predicting no change", "least_change_taken_as_resolved": "26%"}, "mean bond length": {"bar": "missed, with an error in a change of 2.7% among films, against a bar of 2% and 22% for predicting no change", "least_change_taken_as_resolved": "4%"}, "mean coordination number": {"bar": "missed, with an error in a change of 13% (15% among films), against a bar of 10% and 69% for predicting no change", "least_change_taken_as_resolved": "17%"}}}, "known_limit": "In the comparison with measurements, five of nine films with much La or Zr had a calculated κ of 1.6 to 1.8 times the measured one, though two of LaLuO₃ had a third too little. So a rise in κ that comes from adding either may not be real.", "atoms_in_the_cell": {"Hf": 4, "La": 16, "O": 68, "Si": 8, "Ta": 8}, "density_g_per_cm3": 5.917, "youngs_modulus_gpa": 73.703, "mean_coordination": 5.75, "mean_bond_length_angstrom": 2.211, "formation_energy_ev_per_atom": -3.437, "bulk_modulus_gpa": 64.982, "shear_modulus_gpa": 28.11, "failures": [], "structure_from_the_learned_potential": {"cubic_cell_side_angstrom": 11.723, "positions_angstrom": {"Hf": [[1.844, 2.353, 7.783], [4.309, 1.991, 3.789], [5.148, 7.587, 5.692], [2.988, 4.435, 5.106]], "La": [[8.963, 6.15, 1.415], [6.154, 4.143, 6.224], [10.547, 8.223, 10.268], [8.91, 6.868, 7.007], [3.21, 5.668, 8.383], [6.547, 11.238, 4.843], [11.273, 11.715, 9.619], [1.468, 0.355, 4.338], [10.145, 1.428, 5.833], [2.596, 9.474, 8.488], [2.046, 2.108, 11.685], [8.757, 10.169, 1.054], [6.6, 9.59, 8.57], [8.847, 2.768, 11.099], [1.174, 6.695, 1.493], [4.219, 9.648, 2.721]], "O": [[8.056, 4.732, 8.288], [1.911, 10.355, 2.715], [1.339, 5.528, 4.578], [8.209, 2.913, 6.448], [11.039, 11.08, 4.541], [0.158, 8.483, 4.256], [11.167, 11.084, 1.47], [3.273, 0.905, 7.557], [6.182, 1.776, 3.0], [4.824, 8.371, 7.424], [1.077, 4.286, 0.361], [0.84, 1.45, 2.091], [11.006, 5.771, 2.642], [0.684, 1.543, 6.463], [10.01, 9.053, 5.876], [8.909, 8.068, 0.381], [5.263, 6.411, 10.55], [7.397, 1.629, 0.874], [5.442, 4.655, 8.522], [4.502, 9.413, 10.127], [7.916, 10.461, 6.596], [11.17, 6.245, 11.632], [4.468, 11.065, 0.544], [4.733, 3.987, 4.269], [10.403, 3.812, 7.517], [10.988, 3.147, 4.369], [3.287, 7.921, 4.394], [10.989, 4.103, 10.037], [10.28, 11.33, 7.413], [9.153, 8.984, 8.266], [3.997, 0.0, 3.989], [6.392, 11.092, 2.171], [4.023, 1.781, 1.735], [2.68, 8.748, 0.776], [5.42, 11.176, 7.139], [8.959, 2.167, 8.9], [2.487, 2.604, 4.313], [3.388, 3.471, 9.846], [0.564, 9.623, 9.26], [1.853, 7.531, 7.014], [5.11, 1.532, 11.037], [9.849, 10.423, 10.784], [9.759, 1.475, 2.034], [8.193, 3.893, 2.967], [6.583, 3.704, 10.587], [8.345, 1.087, 4.324], [8.182, 5.548, 11.013], [5.241, 1.652, 5.7], [9.461, 9.268, 3.232], [6.763, 10.472, 10.94], [5.647, 1.917, 8.176], [11.12, 1.539, 11.585], [1.254, 1.682, 9.504], [1.585, 11.356, 11.412], [5.736, 9.082, 4.471], [7.246, 7.23, 8.818], [10.779, 6.271, 8.492], [3.367, 6.203, 0.858], [3.215, 3.621, 6.872], [4.071, 5.881, 6.083], [2.007, 10.03, 5.947], [10.083, 4.088, 0.722], [0.103, 8.631, 0.664], [1.101, 4.419, 8.154], [10.079, 5.799, 5.367], [5.34, 8.612, 0.659], [6.78, 6.452, 5.901], [2.699, 7.38, 9.964]], "Si": [[9.412, 10.04, 7.061], [11.292, 4.753, 8.548], [8.846, 3.372, 7.848], [11.323, 4.629, 11.562], [5.329, 9.964, 11.422], [10.553, 9.53, 4.356], [11.184, 1.005, 1.396], [4.822, 0.934, 7.125]], "Ta": [[3.902, 7.503, 11.427], [5.147, 2.882, 9.726], [1.153, 10.137, 0.999], [11.251, 4.952, 4.286], [6.84, 5.661, 9.739], [5.613, 0.855, 1.174], [8.105, 2.115, 2.771], [1.733, 8.338, 5.362]]}}, "structure_relaxed_by_dft": {"cubic_cell_side_angstrom": 11.693, "positions_angstrom": {"Hf": [[1.855, 2.366, 7.769], [4.311, 2.019, 3.736], [5.131, 7.563, 5.666], [2.977, 4.432, 5.077]], "La": [[8.915, 6.103, 1.471], [6.12, 4.127, 6.215], [10.485, 8.19, 10.271], [8.889, 6.852, 6.998], [3.225, 5.672, 8.355], [6.544, 11.213, 4.79], [11.238, 11.689, 9.618], [1.499, 0.35, 4.366], [10.104, 1.401, 5.826], [2.554, 9.422, 8.45], [2.063, 2.076, 11.649], [8.726, 10.148, 1.09], [6.575, 9.584, 8.544], [8.816, 2.811, 11.051], [1.167, 6.694, 1.528], [4.193, 9.62, 2.715]], "O": [[8.048, 4.708, 8.299], [1.887, 10.303, 2.744], [1.312, 5.552, 4.611], [8.178, 2.91, 6.42], [11.023, 11.046, 4.554], [0.137, 8.429, 4.211], [11.122, 11.07, 1.484], [3.276, 0.918, 7.504], [6.18, 1.779, 2.947], [4.808, 8.333, 7.407], [1.098, 4.241, 0.377], [0.877, 1.433, 2.093], [10.981, 5.714, 2.638], [0.685, 1.548, 6.461], [10.02, 9.01, 5.891], [8.861, 8.043, 0.435], [5.243, 6.388, 10.538], [7.435, 1.593, 0.863], [5.434, 4.641, 8.507], [4.461, 9.382, 10.097], [7.92, 10.464, 6.546], [11.21, 6.233, 11.587], [4.428, 11.047, 0.55], [4.733, 3.999, 4.233], [10.384, 3.815, 7.475], [10.96, 3.118, 4.378], [3.274, 7.864, 4.354], [10.967, 4.101, 10.004], [10.272, 11.298, 7.415], [9.095, 8.972, 8.263], [3.985, 0.022, 3.942], [6.386, 11.05, 2.154], [4.03, 1.81, 1.691], [2.652, 8.733, 0.773], [5.412, 11.14, 7.092], [8.962, 2.144, 8.867], [2.484, 2.613, 4.292], [3.368, 3.437, 9.794], [0.536, 9.583, 9.244], [1.846, 7.475, 7.006], [5.134, 1.499, 10.974], [9.811, 10.388, 10.778], [9.768, 1.515, 2.062], [8.161, 3.952, 2.914], [6.544, 3.709, 10.592], [8.316, 1.104, 4.299], [8.167, 5.532, 11.013], [5.24, 1.655, 5.645], [9.383, 9.28, 3.271], [6.715, 10.479, 10.897], [5.661, 1.918, 8.121], [11.093, 1.55, 11.562], [1.258, 1.653, 9.47], [1.574, 11.32, 11.383], [5.721, 9.058, 4.446], [7.223, 7.217, 8.804], [10.747, 6.27, 8.46], [3.367, 6.195, 0.918], [3.239, 3.622, 6.84], [4.07, 5.867, 6.059], [2.005, 9.954, 5.915], [10.073, 4.084, 0.718], [0.062, 8.608, 0.713], [1.115, 4.422, 8.121], [9.957, 5.776, 5.307], [5.317, 8.598, 0.661], [6.766, 6.44, 5.884], [2.671, 7.34, 9.95]], "Si": [[9.397, 10.014, 7.052], [11.27, 4.752, 8.514], [8.831, 3.356, 7.818], [11.325, 4.613, 11.534], [5.287, 9.946, 11.387], [10.526, 9.498, 4.358], [11.169, 1.022, 1.409], [4.827, 0.937, 7.073]], "Ta": [[3.882, 7.474, 11.412], [5.137, 2.875, 9.673], [1.135, 10.11, 1.018], [11.199, 4.927, 4.299], [6.824, 5.642, 9.728], [5.616, 0.856, 1.139], [8.103, 2.151, 2.749], [1.713, 8.252, 5.33]]}}, "run_times": ["melt and quench on the learned potential PET-MAD-S 1.6 (with VASP's single points, to correct its pressure), 6 runs (99 to 104 atoms): 5,934 to 18,921 s each on 4 vCPUs (AMD EPYC).", "r²SCAN+rVV10 relaxation in VASP, 6 runs (99 to 104 atoms): 708 to 1,918 s each on 16 vCPUs (AMD EPYC, Intel Xeon).", "r²SCAN response to a field in VASP, 4 runs (99 to 102 atoms): 2,099 to 3,926 s each on 16 vCPUs (AMD EPYC).", "r²SCAN+rVV10 force constants in VASP, 4 runs (99 to 102 atoms): 830 to 1,590 s each on 16 vCPUs (AMD EPYC, Intel Xeon).", "r²SCAN+rVV10 elastic constants in VASP, 6 runs (99 to 104 atoms): 1,556 to 3,344 s each on 16 vCPUs (AMD EPYC, Intel Xeon).", "HSE06 levels in VASP, 4 runs (99 to 102 atoms): 314 to 692 s each on 16 vCPUs (AMD EPYC, Intel Xeon).", "r²SCAN optical spectrum in VASP, 4 runs (99 to 102 atoms): 845 to 1,421 s each on 16 vCPUs (AMD EPYC, Intel Xeon).", "r²SCAN response to a field in VASP (again, by damped steps, as the Born charges had missed their sum rule) (102 atoms): 3,225 s on 16 vCPUs (AMD EPYC)."]}